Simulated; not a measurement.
{"formula": "Ge2TeSe", "space_group": "R-3m", "property": "Seebeck coefficient against doping and temperature", "of": {"carriers": "electrons"}, "method": {"name": "Boltzmann equation at a constant relaxation time, on r²SCAN's bands with spin–orbit coupling", "program": "The DFT code and BoltzTraP2 26.3.1", "known_error": "In our tests on 18 doped crystals with gaps under 1 eV in r²SCAN, it missed 76 measured coefficients by 24 μV/K in the median, and nine in ten by under 100."}, "notes": ["BoltzTraP2 interpolated the bands from 691 k-points that symmetry leaves distinct, and misses further points near the edges by about 6 meV.", "The undoped values hang on the gap, and the coefficient above all on the assumption that electrons and holes have the same relaxation time. At 300 K they hold only for a perfect crystal, since a real one's defects can outnumber so few carriers.", "Each mass is that of one parabolic band with as many electrons and the same conductivity or Seebeck coefficient. Those are of the electrons alone, and count the undoped crystal's own among them.", "The values without an axis are for grains of all orientations side by side.", "While one sign of carrier conducts, the coefficient depends on how the relaxation time changes with energy, and not on its length. The second set of values has scattering in proportion to the density of states, which in doped crystals missed measurements by more, nearly always falling short, and sometimes had the wrong sign.", "Doping only moves the Fermi level in the static crystal's bands, which is crude at 10²¹ per cm³. Phonon drag and polarons are left out, and whether the crystal can be so doped or so heated isn't calculated.", "The remaining notes are on the crystal's structure and ground state.", "The ground state's two gaps alone don't show whether spin–orbit coupling has inverted the bands.", "With spin–orbit coupling a gap in r²SCAN is usually too narrow, unless the bands are inverted, so it needn't be nearer the real one than the gap without."], "caution": "Some of these results are doubtful; see the notes after them.", "structure": {"cell": {"a": 4.108, "c": 20.02}, "sites": [["Ge", "6c", 0, 0, 0.2447], ["Te", "3a", 0, 0, 0], ["Se", "3b", 0, 0, 0.5]], "relaxed_in": "r²SCAN", "starting_structure": "a calculated one from the Materials Project"}, "values": {"net_doping_per_cm3": [1e+18, 1e+19, 1e+20, 1e+21], "seebeck_coefficient_microvolt_per_K": {"300 K": [-365, -233, -144, -92], "600 K": [21, -347, -279, -158], "900 K": [33, -87, -341, -204]}, "seebeck_coefficient_with_scattering_by_density_of_states_microvolt_per_K": {"300 K": [-160, -42, -21, -26], "600 K": [171, 79, -47, -49], "900 K": [113, 127, 44, -68]}, "seebeck_coefficient_by_axis_microvolt_per_K": {"a": {"300 K": [-355, -227, -141, -91], "600 K": [-1, -352, -275, -156], "900 K": [20, -103, -339, -200]}, "c": {"300 K": [-401, -252, -150, -94], "600 K": [67, -334, -287, -165], "900 K": [62, -53, -345, -211]}}, "conductivity_over_relaxation_time_1e18_per_ohm_m_s": {"300 K": [0.27, 2.2, 16, 140], "600 K": [1.2, 1.9, 15, 140], "900 K": [5.4, 5.2, 15, 140]}, "conductivity_over_relaxation_time_by_axis_1e18_per_ohm_m_s": {"a": {"300 K": [0.31, 2.5, 18, 150], "600 K": [1.2, 2.1, 17, 150], "900 K": [5.4, 5.3, 16, 150]}, "c": {"300 K": [0.17, 1.6, 13, 120], "600 K": [1.2, 1.6, 13, 120], "900 K": [5.3, 4.9, 13, 120]}}, "undoped_seebeck_coefficient_microvolt_per_K": {"300 K": 188, "600 K": 92, "900 K": 45}, "undoped_seebeck_coefficient_with_scattering_by_density_of_states_microvolt_per_K": {"300 K": 272, "600 K": 162, "900 K": 112}, "undoped_seebeck_coefficient_by_axis_microvolt_per_K": {"a": {"300 K": 144, "600 K": 74, "900 K": 32}, "c": {"300 K": 274, "600 K": 126, "900 K": 73}}, "undoped_conductivity_over_relaxation_time_1e18_per_ohm_m_s": {"300 K": 0.068, "600 K": 1.3, "900 K": 5.5}, "undoped_conductivity_over_relaxation_time_by_axis_1e18_per_ohm_m_s": {"a": {"300 K": 0.067, "600 K": 1.3, "900 K": 5.5}, "c": {"300 K": 0.07, "600 K": 1.4, "900 K": 5.4}}, "undoped_carriers_of_each_sign_per_cm3": {"300 K": 5.8e+16, "600 K": 1.8e+18, "900 K": 1.1e+19}, "fermi_level_above_the_conduction_band_bottom_eV": {"300 K": [-0.02, 0.05, 0.14, 0.29], "600 K": [-0.12, -0.04, 0.09, 0.26], "900 K": [-0.17, -0.13, 0.01, 0.22]}, "conductivity_mass_in_electron_masses": {"300 K": [0.11, 0.13, 0.17, 0.2], "600 K": [0.17, 0.17, 0.18, 0.2], "900 K": [0.19, 0.19, 0.19, 0.2]}, "seebeck_mass_in_electron_masses": {"300 K": [0.4, 0.59, 1.2, 3.3], "600 K": [1.5, 1.6, 2.0, 3.3], "900 K": [2.5, 2.5, 2.7, 3.3]}, "highest_power_factor_over_relaxation_time_1e10_W_per_m_K2_s": {"300 K": 120, "600 K": 360, "900 K": 570}, "doping_at_that_power_factor_per_cm3": {"300 K": 1e+21, "600 K": 1e+21, "900 K": 1e+21}, "seebeck_coefficient_at_that_power_factor_microvolt_per_K": {"300 K": -92, "600 K": -158, "900 K": -204}, "with_a_coefficient_of_at_least_100_microvolt_per_K": {"highest_power_factor_over_relaxation_time_1e10_W_per_m_K2_s": {"300 K": 100}, "doping_at_that_power_factor_per_cm3": {"300 K": 7e+20}, "seebeck_coefficient_at_that_power_factor_microvolt_per_K": {"300 K": -100}}, "gap_of_these_bands_eV": 0.16}, "ground_state": {"method": "r²SCAN", "program": "dft", "energy_above_hull_meV_per_atom": 97, "magnetic_order": "none"}, "notes_on_the_results": {"notes": ["The undoped crystal's own electrons and holes change the coefficient by 10 μV/K or more up to 10¹⁸ per cm³ at 300 K, up to 10¹⁹ at 600 K and up to 10²⁰ at 900 K, and the second set's often at heavier doping and lower temperature too. Those values, of which some even have their sign reversed, hang on the gap, and on giving electrons and holes the same relaxation time. r²SCAN usually makes a gap too narrow. HSE06 gives these bands a gap of 0.44 eV.", "The bands have a gap of 0.16 eV, against a gap of 0.28 eV without spin–orbit coupling.", "Within 0.3 eV of their bottom, the conduction bands have minima at Γ (one valley), at the zone-boundary point k = (0, 0.5, 1) (3 valleys, 0.04 eV higher), at Γ (one valley, 0.17 eV higher), at the zone-boundary point k = (0, 0.5, 1) (3 valleys, 0.21 eV higher) and further off at other points. Here k is in the reciprocal axes of the conventional cell. Valleys with a barrier of under 15 meV between them count as one.", "The highest power factor is sought among the dopings of 10¹⁷ to 10²¹ per cm³ that give the coefficient the carriers' own sign, and leave the Fermi level within 0.5 eV of the gap. At 300, 600 and 900 K it is still rising at one of those limits. At 300 K its coefficient is under 100 μV/K in size, so the carriers' own conduction of heat would leave a poor thermoelectric.", "The remaining notes are on the crystal's structure and ground state.", "In r²SCAN, a gap as narrow as this crystal's is often half the real one, or less."]}, "run_times": {"this_property": ["r²SCAN+SOC single point with band energies (4 atoms, 196 k-points, bands at 58 k-points): 14 s on 4 vCPUs (AMD EPYC).", "r²SCAN+SOC single point with band energies, 3 runs (4 atoms, 196 k-points): from 12 s (bands at 269 k-points) to 12 s (bands at 126 k-points) on 16 vCPUs, summing to 36 s.", "BoltzTraP2, band interpolation and Boltzmann transport (4 atoms, 5 bands, 691 irreducible k-points): 33 s on 4 vCPUs (Intel Xeon).", "BoltzTraP2, band interpolation and search for valleys (4 atoms, 5 bands, 691 irreducible k-points): 32 s on 4 vCPUs (Intel Xeon).", "Together these used 15 vCPU-minutes."]}}